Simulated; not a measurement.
{"formula": "InSbSeS2", "space_group": "P2_1/m", "property": "orbital make-up of the electronic states", "method": {"name": "r²SCAN+rVV10, with Löwdin's projections of the states", "program": "our DFT code", "known_error": "In our tests on 61 crystals, our DFT code and VASP agreed within 0.05 eV on a centre and 1 point on a share nine times in ten, but another choice of orbitals often changes a share by 10 to 60% of itself, and typically moves a centre by 0.1 eV, or by 0.3 for an early metal's d and 0.7 for a metal's p."}, "notes": ["Our DFT code projects the states on free atoms' orbitals, made orthogonal by Löwdin's method, and our own script averages over energy, so counts and shares are approximate.", "A shell's centre is the mean energy of the middle 80% of its filled states, over all its element's atoms, and its marks are the means around their 10% and 90% points. Its count includes its share of the bonds, so a formally empty shell has one too.", "Energies are from the valence-band top, and states are counted down to −17 eV. A shell may have gaps between its marks, so its centre is a mean and needn't be a level. Weight in a distant band can pull a mark far out, and the centre too.", "The shares of the highest filled and the lowest empty state are means over any states that are degenerate with them. Those within 0.3 eV can differ, since a flatter band nearby can outweigh that state.", "The rest of the states lies in shells that aren't named, such as most elements' outer s, or in no orbital, as between the atoms.", "These states are calculated without spin–orbit coupling, which would split In 5p, Sb 5p and Se 4p.", "The remaining notes are on the crystal's structure and ground state.", "The gap in r²SCAN+rVV10 is typically 20 to 30% too narrow, by our tests."], "values": {"filled_shells": {"In 5s": {"electrons_per_atom": 1.0, "centre_eV": -6.11, "lower_mark_eV": -13.0, "upper_mark_eV": -3.2}, "In 5p": {"electrons_per_atom": 1.5, "centre_eV": null, "lower_mark_eV": null, "upper_mark_eV": -1.6}, "Sb 5s": {"electrons_per_atom": 1.9, "centre_eV": -8.15, "lower_mark_eV": -12.6, "upper_mark_eV": -1.5}, "Sb 5p": {"electrons_per_atom": 2.4, "centre_eV": null, "lower_mark_eV": null, "upper_mark_eV": -1.4}, "Se 4p": {"electrons_per_atom": 4.5, "centre_eV": -1.79, "lower_mark_eV": -4.8, "upper_mark_eV": -0.5}, "S 3p": {"electrons_per_atom": 4.6, "centre_eV": -2.82, "lower_mark_eV": -6.0, "upper_mark_eV": -0.7}}, "shares_within_0.3_eV_of_the_valence_band_top_percent": {"S 3p": 41, "Se 4p": 38, "Sb 5s": 11, "Sb 5p": 7, "In 5p": 1, "the rest": 2}, "shares_within_0.3_eV_of_the_conduction_band_bottom_percent": {"Sb 5p": 52, "S 3p": 15, "In 5s": 9, "Se 4p": 6, "In 5p": 3, "Sb 5s": 1, "the rest": 13}, "shares_of_the_highest_filled_state_percent": {"Se 4p": 41, "S 3p": 37, "Sb 5s": 13, "Sb 5p": 6, "the rest": 2}, "shares_of_the_lowest_empty_state_percent": {"Sb 5p": 28, "In 5s": 25, "S 3p": 23, "In 5p": 6, "Se 4p": 4, "Sb 5s": 3, "the rest": 12}}, "structure": {"cell": {"a": 6.314, "b": 5.334, "c": 7.893, "beta": 99.1}, "sites": [["In", "2e", 0.1233, 0.25, 0.3747], ["Sb", "2e", 0.2368, 0.25, 0.9385], ["Se", "2e", 0.4739, 0.25, 0.2506], ["S", "2e", 0.8897, 0.25, 0.0651], ["S", "2e", 0.9236, 0.25, 0.6166]], "relaxed_in": "r²SCAN+rVV10", "starting_structure": "a calculated one from the Alexandria database"}, "ground_state": {"method": "r²SCAN+rVV10", "program": "our DFT code", "energy_above_hull_meV_per_atom": 123, "magnetic_order": "none"}, "notes_on_the_results": {"notes": ["Part of In 5p lies far down, among the s bands, which pull its lower mark down to −13.2 eV, and can pull its centre too, which comes out at −6.17 eV, so neither is given as a value.", "Part of Sb 5p lies far down, among the s bands, which pull its lower mark down to −11.2 eV, and can pull its centre too, which comes out at −4.05 eV, so neither is given as a value."]}, "run_times": {"this_property": ["Our DFT code, r²SCAN+rVV10 single point with density of states (10 atoms, 80 k-points, 693-point k-mesh for the density of states): 24 s on 16 vCPUs (AMD EPYC)."]}}